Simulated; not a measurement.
{"formula": "K2PaOs3O12", "space_group": "R-3m", "property": "relaxed structure and formation energy", "method": {"name": "r²SCAN", "program": "dft", "known_error": "On compounds of Pa to Cm in our tests, with or without rVV10, it missed over 50 measured formation enthalpies by 0.07 to 0.08 eV per atom and 147 volumes by 2.2% on average. Its competing phases and elements may have used any of our builds. Put on one zero, their energies agreed within 0.13 meV per atom in nine of ten, but about one magnetic run in fifty ended in another state."}, "notes": ["The values with spin–orbit coupling rest on a further run, with no atom moved. All the others leave it out. With Pa to Cm we haven't tested the coupling's effect on the formation energy against measurement, and it can differ much between functionals and between programs.", "The hull is built from a list of measured and predicted phases of these elements, in the same method. Most of those were relaxed by a learned potential and then loosely by DFT, which in a few left the potential's cell as it was.", "In our tests the cohesive energies of 22 transition metals missed by 0.4 eV per atom on average, and a compound carries its elements' errors in proportion.", "In our tests the cohesive energies of Th to Cm missed by up to 1 eV per atom.", "The states at the Fermi level are averaged over about 0.1 eV.", "A label such as O1 counts that element's sites, in the structure's order.", "The formation energy is relative to bcc K, tetragonal Pa, hcp Os and O₂ molecules.", "Our list of phases has no other structure of this formula, so none was compared.", "Few compounds of Pa have been made, so a missing competing phase is likelier than usual.", "Protactinium has no stable isotope, so this crystal is radioactive."], "structure": {"cell": {"a": 7.197, "c": 18.614}, "sites": [["K", "6c", 0, 0, 0.3598], ["Pa", "3a", 0, 0, 0], ["Os", "9d", 0.5, 0, 0.5], ["O", "18h", 0.1245, 0.8755, 0.1755], ["O", "18h", 0.1461, 0.8539, 0.9366]], "relaxed_in": "r²SCAN", "before_relaxation": {"source": "a calculated one from the Alexandria database", "space_group": "R-3m", "cell": {"a": 7.279, "c": 18.798}, "sites": [["K", "6c", 0, 0, 0.3602], ["Pa", "3a", 0, 0, 0], ["Os", "9d", 0.5, 0, 0.5], ["O", "18h", 0.1252, 0.8748, 0.176], ["O", "18h", 0.1448, 0.8552, 0.9368]]}}, "values": {"formation_energy_eV_per_atom": -1.798, "energy_above_hull_meV_per_atom": 63, "cohesive_energy_eV_per_atom": 5.49, "band_gap_eV": 0.0, "states_at_fermi_level_per_eV_per_atom": 0.37, "unenhanced_sommerfeld_coefficient_mJ_per_K2_per_mol_of_atoms": 0.87, "density_g_per_cm3": 6.4, "volume_Å3_per_atom": 15.46, "magnetic_order": "none", "formation_energy_with_spin_orbit_eV_per_atom": -1.811, "band_gap_with_spin_orbit_eV": 0.0, "states_at_fermi_level_with_spin_orbit_per_eV_per_atom": 0.43, "dimensions_of_bonding": 3, "is_polar": false, "nearest_neighbours_Å": {"Os–O": 1.88, "Pa–O": 2.17, "K–O": 2.87}, "neighbours": {"K": "18 O (3 at 2.87 and 15 at 3.57 to 3.80 Å)", "Pa": "6 O at 2.17 Å [PaO₆ octahedron, angles 87 to 93°]", "Os": "6 O (4 at 1.88 and 2 at 1.94 Å) [OsO₆ octahedron]", "O1": "2 Os at 1.88 Å (147° apart) and 1 K at 3.57 Å", "O2": "1 Os at 1.94 Å, 1 Pa at 2.17 Å and 1 K at 2.87 Å"}, "shortest_distances_of_other_pairs_Å": {"Os–Os": 3.6, "Pa–Os": 3.73}, "lowest_mixture_of_other_formulas": [{"formula": "KOs2O6", "space_group": "P-1", "share_of_atoms": 0.667, "formation_energy_eV_per_atom": -1.335, "structure_is_from": "the Materials Project"}, {"formula": "K2Pa4O11", "space_group": "R-3c", "share_of_atoms": 0.157, "formation_energy_eV_per_atom": -3.594, "structure_is_by_analogy": true}, {"formula": "KOsO4", "space_group": "I4_1/a", "share_of_atoms": 0.111, "formation_energy_eV_per_atom": -1.404, "structure_is_by_analogy": true}, {"formula": "Pa2O5", "space_group": "R-3m", "share_of_atoms": 0.065, "formation_energy_eV_per_atom": -3.848, "structure_is_from": "our own calculations"}], "energy_above_that_mixture_meV_per_atom": 63}, "notes_on_the_results": {"notes": ["DFT reaches this structure both by itself and after a learned potential has taken the relaxation's first steps. No distortion of lower symmetry was looked for, except any that an order of spins or orbitals brings, so the crystal may be unstable against one.", "Through its 6 O, Pa shares corners with 6 Os. Through its 6 O, Os shares corners with 2 Pa and 4 Os (Os–O–Os 147°). That count leaves out K.", "No lower state came from starting with parallel or opposed spins."]}, "run_times": {"relaxation_and_ground_state": ["The learned potential PET-MAD, first guess at the structure, which DFT may not use (18 atoms): 13 s on 4 vCPUs (Intel Xeon).", "r²SCAN single point, 6 runs (18 atoms): from 10 s (4×4×4 k-mesh, light settings) to 42 s (50 k-points, spin-polarised) on 4 vCPUs (Intel Xeon), summing to 2.2 min.", "r²SCAN single point, 6 runs: from 13 s (18 atoms, 7×7×7 k-mesh) to 62 s (36 atoms, 32 k-points, spin-polarised, light settings) on 16 vCPUs (Intel Xeon), summing to 3.0 min.", "r²SCAN relaxation, 4 runs (18 atoms): from 12 s (5×5×5 k-mesh, 7 steps) to 24 s (4×4×4 k-mesh, spin-polarised, 5 steps) on 16 vCPUs (Intel Xeon), summing to 77 s.", "r²SCAN single point with band energies (18 atoms, 196 k-points, bands at 101 k-points): 17 s on 16 vCPUs (Intel Xeon).", "r²SCAN single point with density of states (18 atoms, 4×4×4 k-mesh, 8×8×8 k-mesh for the density of states): 13 s on 16 vCPUs (Intel Xeon).", "r²SCAN+SOC single point with density of states (18 atoms, 4×4×4 k-mesh, 8×8×8 k-mesh for the density of states): 31 s on 16 vCPUs (Intel Xeon).", "Together these used 95 vCPU-minutes."]}}